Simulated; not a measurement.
{"formula": "BaSi2B2O8", "space_group": "Pnma", "property": "Seebeck coefficient against doping and temperature", "of": {"carriers": "holes"}, "method": {"name": "Boltzmann equation at a constant relaxation time, on r²SCAN's bands with spin–orbit coupling", "program": "The DFT code and BoltzTraP2 26.3.1", "known_error": "In our only tests with gaps over 1 eV in r²SCAN, on three oxides and TiCoSb, whose gaps reach 2.2 eV, it fell short of all 14 measured coefficients, typically by a third. Our checks add no k-points between the lines that a note describes, so a value can occasionally be off by several times what they show, above all where many bands cross near an edge, as in a supercell."}, "notes": ["Each mass is that of one parabolic band with as many holes and the same conductivity or Seebeck coefficient.", "The values without an axis are for grains of all orientations side by side.", "While one sign of carrier conducts, the coefficient depends on how the relaxation time changes with energy, and not on its length. The second set of values has scattering in proportion to the density of states, which in doped crystals missed measurements by more, nearly always falling short, and sometimes had the wrong sign.", "Doping only moves the Fermi level in the static crystal's bands, which is crude at 10²¹ per cm³. Phonon drag and polarons are left out, and whether the crystal can be so doped or so heated isn't calculated.", "The remaining notes are on the crystal's structure and ground state.", "The gap in r²SCAN is typically 20 to 30% too narrow, by our tests."], "caution": "Some of these results are doubtful; see the notes after them.", "structure": {"cell": {"a": 8.162, "b": 8.205, "c": 9.065}, "sites": [["Ba", "4c", 0.1118, 0.25, 0.0825], ["Si", "8d", 0.0739, 0.0668, 0.6891], ["B", "8d", 0.2278, 0.0868, 0.4106], ["O", "4c", 0.2887, 0.25, 0.3782], ["O", "4c", 0.4973, 0.25, 0.8113], ["O", "8d", 0.0692, 0.0649, 0.3387], ["O", "8d", 0.1475, 0.0305, 0.8524], ["O", "8d", 0.2199, 0.0487, 0.5692]], "relaxed_in": "r²SCAN", "starting_structure": "a measured one from the Crystallography Open Database"}, "values": {"net_doping_per_cm3": [1e+18, 1e+19, 1e+20, 1e+21], "seebeck_coefficient_microvolt_per_K": {"300 K": [760, 561, 362, 161], "600 K": [798, 599, 401, 200], "900 K": [822, 624, 425, 225]}, "seebeck_coefficient_with_scattering_by_density_of_states_microvolt_per_K": {"300 K": [756, 557, 360, 167], "600 K": [809, 611, 412, 213], "900 K": [836, 637, 439, 239]}, "seebeck_coefficient_by_axis_microvolt_per_K": {"a": {"300 K": [753, 555, 356, 153], "600 K": [788, 590, 391, 189], "900 K": [810, 612, 413, 212]}, "b": {"300 K": [808, 609, 410, 208], "600 K": [834, 635, 436, 234], "900 K": [848, 650, 451, 250]}, "c": {"300 K": [732, 534, 334, 129], "600 K": [766, 567, 368, 164], "900 K": [798, 599, 400, 201]}}, "conductivity_over_relaxation_time_1e18_per_ohm_m_s": {"300 K": [0.0025, 0.025, 0.25, 2.2], "600 K": [0.0017, 0.017, 0.17, 1.5], "900 K": [0.0013, 0.013, 0.13, 1.2]}, "conductivity_over_relaxation_time_by_axis_1e18_per_ohm_m_s": {"a": {"300 K": [0.0036, 0.036, 0.36, 3.2], "600 K": [0.0022, 0.022, 0.22, 2.0], "900 K": [0.0016, 0.016, 0.16, 1.5]}, "b": {"300 K": [0.0017, 0.017, 0.17, 1.8], "600 K": [0.0016, 0.016, 0.16, 1.6], "900 K": [0.0014, 0.014, 0.14, 1.4]}, "c": {"300 K": [0.0022, 0.022, 0.22, 1.8], "600 K": [0.0012, 0.011, 0.11, 0.97], "900 K": [0.00076, 0.0076, 0.075, 0.67]}}, "fermi_level_below_the_valence_band_top_eV": {"300 K": [-0.18, -0.12, -0.06, 0.01], "600 K": [-0.41, -0.29, -0.17, -0.04], "900 K": [-0.64, -0.46, -0.28, -0.1]}, "conductivity_mass_in_electron_masses": {"300 K": [11, 11, 11, 13], "600 K": [17, 17, 17, 18], "900 K": [22, 22, 22, 24]}, "seebeck_mass_in_electron_masses": {"300 K": [7.9, 7.8, 7.8, 6.8], "600 K": [5.3, 5.3, 5.2, 4.8], "900 K": [4.2, 4.2, 4.2, 4.0]}, "highest_power_factor_over_relaxation_time_1e10_W_per_m_K2_s": {"300 K": 6.1, "600 K": 6.1, "900 K": 6.0}, "doping_at_that_power_factor_per_cm3": {"300 K": 7e+20, "600 K": 1e+21, "900 K": 1e+21}, "seebeck_coefficient_at_that_power_factor_microvolt_per_K": {"300 K": 195, "600 K": 200, "900 K": 225}, "gap_of_these_bands_eV": 6.38}, "ground_state": {"method": "r²SCAN", "program": "dft", "energy_above_hull_meV_per_atom": 0, "magnetic_order": "none"}, "notes_on_the_results": {"notes": ["The holes are so heavy that they may hop rather than move in bands, which the calculation assumes.", "The bands have a gap of 6.38 eV, against a gap of 6.38 eV without spin–orbit coupling.", "Within 0.3 eV of their top, the valence bands have maxima at the zone-boundary point k = (0, 0, 0.5) (one valley, shared by 2 bands), at the zone-boundary point k = (0, 0.5, 0.5) (one valley, 0.12 eV lower) and at a point near k = (0, 0, 0.31) (2 valleys, 0.26 eV lower). Here k is in the reciprocal axes of the conventional cell. Valleys with a barrier of under 15 meV between them count as one. Where two bands cross, the interpolation can make the crossing look like a valley.", "The sums count the calculated bands' states within 1.2 eV of the band edges, with BoltzTraP2's limit on the Fermi function's argument (fd._FD_XMAX) set to 60. For the second set, our script finds the mean squared velocity at each energy in bins of 0.005 meV, on up to eight randomly shifted k-meshes.", "BoltzTraP2 interpolated the bands from 219 k-points that symmetry leaves distinct, and misses further points near the edges by about 1 meV. The crystal's lattice planes lie up to 9.1 Å apart, so each k-point near a band edge was put on a line of 12 across the zone, at right angles to those planes. As a check, the sums were repeated with lines of half as many, and with a Fourier series that is smoother from one line to the next, each time with other random shifts. That changes the given tables of Seebeck coefficients and conductivities by 2% or less, with a coefficient's size taken as at least 86 μV/K and at most 500.", "The highest power factor is sought among the dopings of 10¹⁷ to 10²¹ per cm³ that give the coefficient the carriers' own sign, and leave the Fermi level within 0.5 eV of the gap. At 600 and 900 K it is still rising at one of those limits."]}, "run_times": {"this_property": ["r²SCAN+SOC single point with band energies, 3 runs (52 atoms, 3×3×3 k-mesh): from 80 s (bands at 20 k-points) to 3.2 min (bands at 61 k-points) on 16 vCPUs (Intel Xeon), summing to 5.9 min.", "r²SCAN+SOC single point with band energies, 2 runs (52 atoms, 3×3×3 k-mesh): 3.5 min (bands at 76 k-points) and 5.0 min (bands at 75 k-points) on 16 vCPUs (Intel Xeon).", "BoltzTraP2, band interpolation and Boltzmann transport, 3 runs (52 atoms, 26 bands): from 47 s to 55 s (both of those: 219 irreducible k-points) on 4 vCPUs (AMD EPYC), summing to 2.5 min.", "BoltzTraP2, band interpolation and search for valleys (52 atoms, 26 bands, 74 irreducible k-points): 2 s on 4 vCPUs (Intel Xeon).", "Together these used 4.0 vCPU-hours."]}}